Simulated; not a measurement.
{"formula": "LaMn10Si2", "space_group": "C2", "property": "relaxed structure and formation energy", "method": {"name": "r²SCAN", "program": "dft", "known_error": "On magnetic metals in our tests, it missed measured formation enthalpies by 0.08 eV per atom and volumes by 2% on average. Its competing phases and elements may have used any of our builds. Put on one zero, their energies agreed within 0.13 meV per atom in nine of ten, but about one magnetic run in fifty ended in another state."}, "notes": ["A learned potential took the relaxation's first steps, and DFT finished it. No distortion of lower symmetry was looked for, except any that an order of spins or orbitals brings, so the crystal may be unstable against one.", "The hull is built from a list of measured and predicted phases of these elements, in the same method. Most of those were relaxed by a learned potential and then loosely by DFT, which in a few left the potential's cell as it was.", "In our tests the cohesive energies of 22 transition metals missed by 0.4 eV per atom on average, and a compound carries its elements' errors in proportion.", "The states at the Fermi level are averaged over about 0.1 eV.", "A label such as Mn1 counts that element's sites, in the structure's order.", "The formation energy is relative to double hcp La, antiferromagnetic δ-Mn (lower in r²SCAN than its usual form) and diamond Si.", "Our list of phases has no other structure of this formula, so none was compared.", "A non-collinear magnetic order, of which none was calculated, may be lower.", "r²SCAN can give a metal moments that are too large, or that the real one lacks, and can choose the wrong order.", "r²SCAN's large moments on Mn made several metals' volumes over 5% too large in our tests."], "caution": "Some of these results are doubtful; see the notes after them.", "values": {"formation_energy_eV_per_atom": -0.153, "energy_above_hull_meV_per_atom": 89, "cohesive_energy_eV_per_atom": 3.66, "band_gap_eV": 0.0, "states_at_fermi_level_per_eV_per_atom": 0.75, "unenhanced_sommerfeld_coefficient_mJ_per_K2_per_mol_of_atoms": 1.77, "density_g_per_cm3": 6.28, "volume_Å3_per_atom": 15.14, "magnetic_order": "antiferromagnetic", "kind_of_order_is_decided_in_this_method": true, "net_moment_μB_per_formula_unit": 0.0, "dimensions_of_bonding": 3, "is_polar": true, "nearest_neighbours_Å": {"Mn–Mn": 2.48, "Mn–Si": 2.49, "La–Mn": 3.05}, "neighbours": {"La": "16 Mn at 3.05 to 3.44 Å and 4 Si (2 at 3.18 and 2 at 3.34 Å)", "Mn1 and Mn3": "11 Mn at 2.48 to 3.23 Å, 2 Si at 2.71 to 2.82 Å and 1 La at 3.12 to 3.26 Å", "Mn2": "8 Mn at 2.50 to 2.91 Å, 2 Si at 2.76 and 2.83 Å and 2 La at 3.05 and 3.19 Å", "Mn4 and Mn5": "2 Si at 2.49 to 2.58 Å, 8 Mn at 2.50 to 2.81 Å and 2 La at 3.31 to 3.44 Å", "Si": "10 Mn at 2.49 to 2.83 Å and 2 La at 3.18 and 3.34 Å [distorted icosahedron]"}, "lowest_mixture_of_other_formulas": [{"formula": "Mn", "share_of_atoms": 0.615}, {"formula": "LaMn2Si2", "space_group": "I4/mmm", "share_of_atoms": 0.385, "formation_energy_eV_per_atom": -0.631, "structure_is_from": "the Materials Project"}], "energy_above_that_mixture_meV_per_atom": 89}, "structure": {"cell": {"a": 12.542, "b": 5.006, "c": 8.722, "beta": 134.04}, "sites": [["La", "2a", 0, 0, 0], ["Mn", "4c", 0.0006, 0.9935, 0.6431], ["Mn", "4c", 0.0035, 0.517, 0.2166], ["Mn", "4c", 0.1386, 0.5329, 0.6402], ["Mn", "4c", 0.2385, 0.2521, 0.9881], ["Mn", "4c", 0.2433, 0.2771, 0.4951], ["Si", "4c", 0.2319, 0.5209, 0.2335]], "relaxed_in": "r²SCAN", "before_relaxation": {"source": "a guess, made by putting other elements into a structure that a learned potential had relaxed, and scaling its cell", "space_group": "Immm", "cell": {"a": 4.725, "b": 8.417, "c": 8.496}, "sites": [["La", "2a", 0, 0, 0], ["Mn", "4g", 0, 0.3675, 0], ["Mn", "4h", 0, 0.2756, 0.5], ["Mn", "4i", 0, 0, 0.3654], ["Mn", "8k", 0.25, 0.25, 0.25], ["Si", "4j", 0.5, 0, 0.2213]]}}, "notes_on_the_results": {"notes": ["The crystal's relaxation began in space group Immm with 13 atoms in the primitive cell, and didn't keep that symmetry.", "Against the structure on which the magnetic orders were first compared, the lowest one's relaxation strains the crystal by up to 1.4% and shifts atoms by up to 0.12 Å."]}, "run_times": {"relaxation_and_ground_state": ["The learned potential PET-OMat, first guess at the structure, which DFT may not use (13 atoms): 8 s on 4 vCPUs (AMD EPYC).", "r²SCAN single point (13 atoms, 75 k-points, spin-polarised): 1.9 min on 4 vCPUs (AMD EPYC).", "r²SCAN single point, 81 runs (spin-polarised): from 8 s (13 atoms, 256 k-points, light settings) to 96 s (13 atoms, 500 k-points) on 16 vCPUs, summing to 36 min.", "r²SCAN relaxation, 9 runs (13 atoms, spin-polarised): from 11 s (180 k-points, 3 steps) to 67 s (180 k-points, 6 steps) on 16 vCPUs (AMD EPYC), summing to 6.2 min.", "r²SCAN single point with band energies, 2 runs (13 atoms, 500 k-points, bands at 311 k-points, spin-polarised): 89 s to 1.9 min each on 16 vCPUs (AMD EPYC).", "Together these used 12 vCPU-hours."]}}